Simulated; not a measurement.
{"film": "amorphous In–Zn oxide (In:Zn = 5:1)", "defect": "two H in an oxygen vacancy", "method": "Plane-wave PAW DFT in VASP 6.6.1, with the potentials In_d, Ga_d_GW, Zn, O and H, at 450 eV, in a periodic amorphous cell of about 72 metal atoms, made self-consistent at the one k-point (¼, ¼, ¼). Each run begins with a rough one in PBEsol, which in a charged cell gives a BRMIX warning, as it starts from neutral atoms. Every run is a single point at a structure that r²SCAN relaxed in our DFT code, in a cell that a learned potential had quenched. A defect's structure is a minimum from a search about one site. It needn't be the lowest there, nor its charge the stable one. The cell has one defect for about 100 O, and a uniform background cancels any charge. Its O are matched to the perfect film's by the least movement, which also names any vacant site, and a distance from the defect is from the nearest of that site and its H. r²SCAN and LAK are meta-GGAs, and HSE06 is a screened hybrid. A quadrupole coupling, as NMR sees it, is C_Q = eQV_zz/h, where V_zz is the largest principal value in size of the electric field gradient at the nucleus, with the atoms at rest and no spin. η is that tensor's asymmetry, from 0 to 1, and near 1 the sign of C_Q means little. Q is 2.85783 for ²H, −25.58 for ¹⁷O, 772 for ¹¹⁵In, 107 for ⁷¹Ga and 122 for ⁶⁷Zn, in mb (Pyykkö, Mol. Phys. 116, 1328, 2018), the last good to 8%. The cores are frozen, so their polarisation is left out. The atoms described are any H, any hydroxyl's O, the nearest metal to any H on metal and, where electrons are trapped, the nearby metal or pair of metals whose spheres gain most s electrons in r²SCAN. Beside an H, those must also match the metals that hold the electrons in our DFT code. If that leaves no O or no metal, the most changed one is added, which is that within 4 Å whose 1s level the defect moves most, up or down. In, Ga and Zn count as bonded to O within 2.65, 2.35 and 2.5 Å, and to H within 2.45, 2.2 and 2.25, and H to O within 1.3.", "film's_making": "The film is modelled by 7 cubic, periodic and stoichiometric cells of 174 atoms, with no surface and no hydrogen of their own. A learned potential cooled each from a melt, at 30 K/ps from 1,900 to 700 K, at no pressure. Most compositions were cooled more slowly, but those like this one then tend to crystallise. 1 more of this film's cells was dropped for beginning to crystallise. r²SCAN relaxed the cells to zero pressure, though a cube keeps a shear stress of about 1 GPa, and aged them: it put a vacancy (neutral, and +2) or a proton at each O, or a hydride beside each metal atom, relaxed, undid that and relaxed again, and kept any form that was over 0.04 eV lower with no O–O or metal–metal bond. A wider search can still find lower ones. A sputtered or ALD film isn't made so, and its structure may differ.", "known_errors": "Against PySCF's r²SCAN with all electrons in 11 small molecules, the gradients at In, Ga and Zn were on average 10 to 12% too small with the usual potentials, and 2 to 4% with semicore ones, which free the next s and p shells. With either they were about 4% too small at O, and 3% too large at H. In four cells of amorphous InGaZnO₄, semicore potentials raised In's by 10%, Ga's by 9% and Zn's by 4%. No value here is corrected for that. In five defects' cells with the usual potentials, a cutoff of 600 eV or four k-points moved an element's in r²SCAN by under 1% on average. No larger cell was tried, and no second code has repeated a film.", "lab_check": "Against seven measured couplings of Zn, Ga and O in crystalline oxides and hydroxides, r²SCAN's median miss was 20%, which misses our bar of 15%, LAK's 20% and HSE06's 18%. r²SCAN's were 20 to 26% too small at three Ga, 43% at the one Zn, and up to 17% too large at three O. With semicore potentials, which we tried afterwards, its median miss was 18%. We found none at In or H, or in a film.", "series": "Quadrupole couplings: pairs of H in oxygen vacancies in amorphous In–Zn oxide (In:Zn = 5:1)", "cell": {"name": "cell 6, site 100", "atoms_with_no_defect": "In60 Zn12 O102", "side_Å": 13.24, "film's_density_g/cm³": 6.63}, "charge": "0", "hydrogen_is": "two H on metals", "metals_about_the_vacant_site_in_the_perfect_film": "In2Zn", "atoms_within_4_Å_of_the_defect_or_described_below,_by_their_numbers_in_this_cell,_xyz_in_Å": "the vacant site: -0.35 2.62 -0.80; H 173: 0.00 0.00 0.00; H 174: 0.05 2.57 -1.14; Zn 69: -0.23 1.79 -2.57; In 9: 1.58 0.22 0.82; In 8: 1.43 3.87 -0.98; In 13: -1.70 -0.83 -0.76; In 38: -2.85 2.78 -0.67; O 153: -0.48 -0.19 -2.46; O 145: -2.08 2.71 -2.73; Zn 65: -1.11 3.82 1.51; O 86: 0.64 4.45 0.96; O 156: 0.25 0.29 2.75; O 96: -2.00 -1.47 1.26; O 137: 2.31 2.17 0.56; O 168: 0.00 5.43 -1.49; O 77: 2.26 0.89 -1.94; O 105: 2.38 -1.55 -0.78; Zn 60: 1.50 -0.82 -2.43; O 89: -2.35 2.25 1.41; O 171: -0.74 -2.90 -0.76; O 129: -2.49 4.66 0.13; O 102: 0.70 2.29 -4.21; O 88: 3.10 3.54 -2.19; O 122: -3.12 0.73 -1.19; O 146: 2.39 -1.19 2.10; In 7: 1.34 -3.23 -0.23; O 123: 0.44 -3.30 1.73; In 16: 0.69 -1.71 3.29; In 47: -1.58 1.14 3.23; In 50: 2.80 1.73 -3.75; In 35: 1.84 3.36 2.34", "about_this_form": ["The film doesn't go back once this defect is undone, so its changes include a lasting rearrangement."], "nuclei": [{"nucleus": "²H of atom 173", "is": "an H on metal", "neighbours_(and_how_many_O_each_metal_has)": "In at 1.80 Å (4 O), In at 2.04 Å (5 O); nearest O at 2.51 and 2.78 Å", "C_Q_MHz": {"r²SCAN": 0.074, "LAK": 0.077, "HSE06": 0.076}, "η": {"r²SCAN": 0.05, "LAK": 0.05, "HSE06": 0.06}}, {"nucleus": "²H of atom 174", "is": "an H on metal", "neighbours_(and_how_many_O_each_metal_has)": "Zn at 1.65 Å (3 O), In at 1.90 Å (5 O); nearest O at 2.66 and 2.86 Å", "C_Q_MHz": {"r²SCAN": 0.058, "LAK": 0.06, "HSE06": 0.059}, "η": {"r²SCAN": 0.49, "LAK": 0.49, "HSE06": 0.51}}, {"nucleus": "¹⁷O of atom 122", "is": "the most changed O within 4 Å", "neighbours_(and_how_many_O_each_metal_has)": "In at 2.13 Å (5 O), In at 2.16 Å (5 O), In at 2.20 Å (6 O), In at 2.42 Å (6 O)", "from_the_defect_Å": 3.38, "in_the_perfect_film": "In at 2.09 Å (5 O), In at 2.09 Å (6 O), In at 2.11 Å (6 O)", "moved_from_there_Å": 0.34, "in_the_perfect_film_in_r²SCAN": {"C_Q_MHz": 3.77, "η": 0.82}, "C_Q_MHz": {"r²SCAN": -1.92, "LAK": -1.78, "HSE06": -2.08}, "η": {"r²SCAN": 0.63, "LAK": 0.59, "HSE06": 0.63}}, {"nucleus": "¹¹⁵In of atom 9", "is": "the nearest metal to an H on metal", "neighbours": "O at 2.07, 2.10, 2.34 and 2.52 Å; H at 1.80 Å; nearest metal In at 3.25 Å", "from_the_defect_Å": 1.8, "in_the_perfect_film": "O at 2.10, 2.10, 2.11, 2.28 and 2.36 Å; nearest metal Zn at 3.15 Å", "moved_from_there_Å": 0.33, "in_the_perfect_film_in_r²SCAN": {"C_Q_MHz": -206, "η": 0.14}, "C_Q_MHz": {"r²SCAN": 366, "LAK": 363, "HSE06": 385}, "η": {"r²SCAN": 0.42, "LAK": 0.42, "HSE06": 0.4}}, {"nucleus": "⁶⁷Zn of atom 69", "is": "the nearest metal to an H on metal", "neighbours": "O at 1.95, 2.00 and 2.07 Å; H at 1.65 Å; nearest metal In at 3.10 Å", "from_the_defect_Å": 1.65, "in_the_perfect_film": "O at 1.90, 1.97, 2.00 and 2.11 Å; nearest metal In at 3.00 Å", "moved_from_there_Å": 0.2, "in_the_perfect_film_in_r²SCAN": {"C_Q_MHz": 22.7, "η": 0.71}, "C_Q_MHz": {"r²SCAN": 12.8, "LAK": 13.2, "HSE06": 13.4}, "η": {"r²SCAN": 0.39, "LAK": 0.4, "HSE06": 0.4}}], "other_atoms_within_4_Å": {"columns": "the atom (and its neighbours), its distance from the defect in Å, C_Q in MHz in the perfect film in r²SCAN, the same here in r²SCAN, LAK and HSE06, and η here in r²SCAN", "rows": ["In 8 (5 O and 1 H, was 6 O) 1.90 -241 -211 -209 -223 0.72", "In 13 (5 O and 1 H, was 6 O) 2.04 180 -120 -118 -131 0.69", "In 38 (5 O, was 6 O) 2.51 -191 -264 -263 -279 0.50", "O 153 (InZn3) 2.51 -1.03 1.10 1.04 1.18 0.60", "O 145 (In3Zn) 2.59 -1.20 -0.69 0.66 -0.80 0.96", "Zn 65 (5 O, was 4 O) 2.72 -22.7 -17.2 -17.5 -18.0 0.38", "O 86 (In3Zn) 2.72 2.12 2.08 1.94 2.17 0.11", "O 156 (In4) 2.78 3.64 2.15 1.99 2.22 0.38", "O 96 (In3, was In4) 2.78 1.54 3.52 3.28 3.70 0.64", "O 137 (In4) 2.86 4.00 4.56 4.30 4.82 0.48", "O 168 (In3, was In4) 2.88 3.36 3.03 2.82 3.22 0.46", "O 77 (In2Zn, was In3Zn) 2.89 4.19 3.78 3.53 4.01 0.82", "O 105 (In3Zn) 2.95 2.48 -3.16 -3.04 -3.34 0.53", "Zn 60 (4 O) 2.97 23.7 -20.5 -20.9 -21.2 0.89", "O 89 (In3Zn) 3.01 3.54 3.77 3.55 3.99 0.35", "O 171 (In4) 3.08 2.08 -1.95 -1.89 -2.01 0.44", "O 129 (In2Zn2) 3.10 -2.88 -3.73 -3.50 -3.98 0.62", "O 102 (In3Zn) 3.16 3.80 3.41 3.16 3.60 0.20", "O 88 (In4) 3.37 -4.27 -4.50 -4.30 -4.69 0.11", "O 146 (In3) 3.40 4.75 -3.65 -3.46 -3.82 0.83", "In 7 (5 O) 3.51 -125 -176 -175 -188 0.45", "O 123 (In4) 3.75 -2.09 2.51 -2.38 2.71 0.95", "In 16 (6 O) 3.77 235 268 267 282 0.56", "In 47 (6 O) 3.77 243 -241 -238 -253 0.20", "In 50 (6 O) 3.89 102 -193 -192 -203 0.86", "In 35 (5 O) 3.90 222 214 211 223 0.87"]}, "run_times": ["r²SCAN ground state, with core levels and field gradients, in VASP, 2 runs (174 to 175 atoms): 650 to 717 s each on 16 vCPUs (AMD EPYC).", "LAK ground state, with core levels and field gradients, in VASP (175 atoms): 1,135 s on 16 vCPUs (Intel Xeon).", "HSE06 ground state, with core levels and field gradients, in VASP (175 atoms): 2,888 s on 16 vCPUs (Intel Xeon)."]}